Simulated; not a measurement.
{"material": "amorphous Ti₆₇Nb₂₅Si₈ oxide", "nominal_atomic_percent": {"Nb": 8.0, "O": 68.0, "Si": 2.56, "Ti": 21.44}, "how_its_cells_were_made": "The learned potential PET-MAD-S 1.6 cooled 6 melts of about 100 atoms (starting temperature 3200 to 3700 K) at 70 to 81 K/ps, with its pressure corrected to DFT's, to 45% of their starting temperature, and then to 300 K in a few ps. VASP, in r²SCAN+rVV10 without spin, then relaxed each glass's atoms and volume at 0 K. Springs kept the hot anions from pairing. So fast a quench leaves more disorder than a real glass has, and the composition may really crystallise or unmix.", "cell": "Number 1 of 6. One cell's values scatter about the glass's.", "atoms_in_the_cell": {"Nb": 8, "O": 68, "Si": 3, "Ti": 21}, "structure": {"method": "A learned potential's quench, last relaxed in r²SCAN+rVV10 by our DFT code.", "cubic_cell_side_angstrom": 10.829, "positions_angstrom": {"Nb": [[3.89, 4.31, 9.53], [2.3, 6.5, 7.24], [6.2, 4.88, 6.62], [5.85, 0.86, 5.91], [0.14, 0.75, 6.37], [0.74, 0.26, 0.33], [5.85, 1.47, 9.56], [0.6, 3.84, 8.54]], "O": [[1.29, 2.23, 7.5], [8.07, 3.45, 0.49], [8.85, 1.15, 2.71], [6.85, 2.65, 6.43], [4.69, 6.28, 2.83], [1.28, 1.84, 4.97], [10.3, 9.67, 1.43], [3.33, 6.39, 5.68], [10.25, 7.71, 10.41], [6.17, 1.76, 1.8], [3.68, 8.05, 7.61], [9.86, 1.21, 0.12], [10.46, 4.84, 4.19], [5.32, 4.58, 5.08], [4.88, 4.32, 7.8], [5.91, 6.71, 6.66], [5.12, 9.94, 5.97], [5.09, 0.11, 10.65], [7.75, 1.87, 8.86], [10.06, 4.28, 7.2], [3.49, 1.65, 2.44], [1.27, 3.6, 2.28], [5.32, 1.67, 4.28], [10.67, 7.41, 2.8], [2.12, 4.5, 7.03], [1.1, 6.32, 0.85], [10.75, 10.29, 9.45], [4.01, 5.04, 0.45], [3.23, 6.0, 8.9], [0.83, 0.81, 2.27], [3.69, 1.72, 6.61], [2.94, 3.58, 4.38], [10.41, 10.67, 4.75], [2.16, 3.71, 9.71], [9.99, 5.0, 1.47], [9.26, 7.46, 5.17], [8.74, 9.17, 3.54], [1.7, 9.3, 0.25], [0.67, 5.73, 8.91], [0.59, 6.62, 6.37], [9.43, 2.36, 5.63], [3.35, 10.26, 8.87], [7.67, 4.34, 8.17], [5.77, 0.66, 7.92], [7.07, 8.3, 0.38], [7.48, 0.58, 10.75], [4.87, 3.84, 2.61], [9.2, 7.15, 8.01], [1.59, 10.73, 6.98], [7.54, 0.19, 5.48], [4.09, 8.19, 10.67], [10.28, 3.83, 9.95], [9.77, 1.33, 7.87], [8.02, 3.69, 3.11], [7.35, 8.74, 6.53], [6.5, 5.35, 1.07], [8.19, 6.55, 2.88], [8.59, 5.95, 10.49], [6.07, 8.78, 8.87], [4.01, 2.15, 9.15], [8.15, 5.01, 5.72], [2.18, 5.92, 3.4], [1.79, 1.17, 10.02], [8.54, 9.39, 9.2], [5.78, 3.42, 10.09], [6.47, 6.27, 9.38], [9.95, 9.71, 6.93], [1.3, 8.11, 8.44]], "Si": [[5.03, 5.18, 1.69], [4.98, 2.22, 2.78], [9.22, 7.58, 3.54]], "Ti": [[8.2, 5.01, 1.85], [8.96, 0.42, 9.49], [2.93, 8.59, 9.28], [10.5, 5.68, 10.54], [10.32, 8.75, 8.52], [8.47, 2.78, 7.32], [0.69, 5.36, 2.67], [7.92, 1.82, 1.25], [7.2, 4.69, 9.91], [7.76, 7.59, 9.73], [8.61, 9.44, 5.59], [2.49, 2.94, 6.01], [9.96, 10.67, 2.97], [5.56, 9.18, 10.59], [0.47, 8.1, 1.0], [2.77, 1.03, 8.27], [5.55, 8.48, 7.09], [3.77, 5.4, 4.17], [9.05, 3.84, 4.61], [9.69, 6.13, 6.58], [1.91, 2.23, 3.15]]}}, "density": {"method": "The volume that VASP's r²SCAN+rVV10 gave after the learned potential's quench.", "known_error": "It was 4% from the measured density (root mean square) in 45 oxide glasses and dense films.", "g_per_cm3": 3.82}, "thermal_conductivity": {"method": "Calculated by the harmonic theory of Allen and Feldman, in r²SCAN+rVV10 without spin, by our plane-wave PAW DFT code. That relaxed the cell's atoms again at its volume, to 0.003 eV/Å, and found its force constants by perturbation theory, at 500 eV and Γ. They were interpolated to 4×4×4 wavevectors, with the long-ranged forces of the Born charges. A mode's diffusivity sums its couplings to the others by the heat flux, and we gave that sum's delta function a Gaussian's standard deviation of 1.2 meV, which is four spacings of the lower half of the modes. The modes have Bose–Einstein statistics, and the structure is frozen at every temperature. Anharmonicity, the long free paths of sound waves, any electrons' heat and a film's interfaces are left out.", "known_error": "It usually reads low, and it failed its check on films. For about 55 bulk oxide glasses at room temperature, it gave a median 0.8 of the measured value, and 0.65 to 1.1 for eight in ten. About a quarter of those were measured as diffusivities, which we multiplied by our own heat capacities. For 19 oxide and nitride films the median was 0.8 too, but that range was 0.5 to 1.6, and it predicted the changes between one laboratory's films no better than assuming none. In–Zn and In–Ga–Zn oxides read 0.45 to 0.75, and no oxide of Hf or Zr could be checked. Other temperatures are nearly unchecked, and the cold values can be much lower still, as Si₃N₄'s was at 100 K.", "at_300_k_w_per_m_k": 0.957, "along_x_y_and_z_at_300_k_w_per_m_k": [0.964, 0.953, 0.955], "by_temperature_w_per_m_k": {"100 K": 0.437, "150 K": 0.634, "200 K": 0.777, "250 K": 0.881, "300 K": 0.957, "400 K": 1.05, "500 K": 1.11, "600 K": 1.15}}, "dielectric_response": {"method": "Perturbation theory in r²SCAN+rVV10 by our DFT code, on a shifted 2×2×2 mesh, with the ions' part from the harmonic modes at Γ. One soft mode can dominate that part in a cell.", "known_error": "These weren't themselves checked against measurements. In 356 oxide cells both constants were a median 2% above those of a method in VASP, whose static constant erred by about 25% against measured oxides. That one was 1.6 to 1.8 times too high for five of nine films with much La or Zr, and only 0.4 to 0.6 of the four highest measured constants, those of Nb₂O₅, SrTa₂O₆, LaLuO₃ and a bismuth borate.", "electronic_dielectric_constant": 4.74, "static_dielectric_constant": 25.0, "mean_born_charges_e": {"Nb": 6.17, "O": -2.46, "Si": 4.18, "Ti": 5.02}}, "run_times": ["r²SCAN+rVV10 relaxation, perturbation theory with a field and Allen–Feldman sums in our DFT code (100 atoms): 516 s on 16 vCPUs (AMD EPYC)."]}